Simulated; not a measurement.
{"formula": "Bi2Sn3S8", "space_group": "C2/m", "property": "relaxed structure and formation energy", "method": {"name": "r²SCAN+rVV10", "program": "dft"}, "notes": ["A learned potential took the relaxation's first steps, and DFT finished it. No distortion of lower symmetry was looked for, except any that an order of spins or orbitals brings, so the crystal may be unstable against one.", "The values with spin–orbit coupling rest on a further run, with no atom moved. All the others leave it out. In our tests on four compounds of Pb, formation energies lay 0.12 eV per atom below measured enthalpies on average without the coupling, and 0.03 below with it.", "The hull is built from a list of measured and predicted phases of these elements, in the same method. Most of those were relaxed by a learned potential and then loosely by DFT, which in a few left the potential's cell as it was.", "Without spin–orbit coupling, which lowers free atoms of Tl, Pb, Bi and Po, the cohesive energy is too high.", "A label such as Sn1 counts that element's sites, in the structure's order.", "The formation energy is relative to rhombohedral Bi, grey Sn and orthorhombic S₈.", "Our list of phases has no other structure of this formula, so none was compared.", "Without spin–orbit coupling, the gap in r²SCAN+rVV10 of a compound of Pb, Bi or Po can be far wider than the real one, as it is in PbTe and Bi₂Te₃."], "caution": "Some of these results are doubtful; see the notes after them.", "values": {"formation_energy_eV_per_atom": -0.382, "energy_above_hull_meV_per_atom": 114, "cohesive_energy_eV_per_atom": 3.47, "band_gap_eV": 0.11, "gap_is_direct": false, "least_direct_gap_eV": 0.55, "density_g_per_cm3": 5.02, "volume_Å3_per_atom": 26.23, "magnetic_order": "none", "formation_energy_with_spin_orbit_eV_per_atom": -0.332, "band_gap_with_spin_orbit_eV": 0.09, "least_direct_gap_with_spin_orbit_eV": 0.51, "dimensions_of_bonding": 3, "is_polar": false, "nearest_neighbours_Å": {"Sn–S": 2.49, "Bi–S": 2.66}, "neighbours": {"Bi": "6 S at 2.66 to 3.11 Å [BiS₆ trigonal prism]", "Sn1": "6 S at 2.82 Å [SnS₆ octahedron, angles 82 to 98°]", "Sn2": "6 S (2 at 2.49, 2 at 2.61 and 2 at 2.63 Å) [SnS₆ octahedron, angles 85 to 92°]", "S1": "3 Sn (2 at 2.63 and 1 at 2.82 Å) and 1 Bi at 2.86 Å", "S2": "2 Sn at 2.49 Å (89° apart) and 1 Bi at 3.11 Å", "S3": "2 Sn at 2.61 and 2.82 Å and 2 Bi at 2.66 and 2.90 Å"}, "shortest_distances_of_other_pairs_Å": {"Sn–Sn": 3.51}, "lowest_mixture_of_other_formulas": [{"formula": "Bi2S3", "space_group": "Pnma", "share_of_atoms": 0.385, "formation_energy_eV_per_atom": -0.454, "structure_is_from": "the Materials Project"}, {"formula": "Sn2S3", "space_group": "Pnma", "share_of_atoms": 0.385, "formation_energy_eV_per_atom": -0.523, "structure_is_from": "the Materials Project"}, {"formula": "SnS2", "space_group": "P-3m1", "share_of_atoms": 0.231, "formation_energy_eV_per_atom": -0.521, "structure_is_from": "the Materials Project"}], "energy_above_that_mixture_meV_per_atom": 114}, "structure": {"cell": {"a": 14.189, "b": 7.396, "c": 6.879, "beta": 109.14}, "sites": [["Bi", "4i", 0.2465, 0, 0.8342], ["Sn", "2a", 0, 0, 0], ["Sn", "4h", 0, 0.2629, 0.5], ["S", "4i", 0.1079, 0, 0.4242], ["S", "4i", 0.3973, 0, 0.593], ["S", "8j", 0.1205, 0.2501, 0.8791]], "relaxed_in": "r²SCAN+rVV10", "before_relaxation": {"source": "a calculated one from the Alexandria database", "space_group": "C2/m", "cell": {"a": 14.403, "b": 7.492, "c": 7.062, "beta": 110.16}, "sites": [["Bi", "4i", 0.2454, 0, 0.8336], ["Sn", "2a", 0, 0, 0], ["Sn", "4h", 0, 0.2643, 0.5], ["S", "4i", 0.1065, 0, 0.4283], ["S", "4i", 0.3982, 0, 0.591], ["S", "8j", 0.1215, 0.2477, 0.8777]]}}, "notes_on_the_results": {"notes": ["With a gap as narrow as this crystal's, r²SCAN+rVV10 can put the wrong valley lowest, as it does in Ge.", "Through its 6 S, Bi shares edges with 2 Bi and 3 Sn, and corners with 7 Sn. Through its 6 S, Sn1 shares edges with 2 Bi and 4 Sn, and corners with 6 Bi. Through its 6 S, Sn2 shares edges with 2 Bi and 4 Sn, and corners with 4 Bi.", "No moments survive from a start with parallel spins.", "The band gap is indirect, from Γ to a point near k = (0.64, 0, −0.43). The least direct gap lies at a point near k = (0.4, 0.03, −0.28). Here k is in the reciprocal axes of the conventional cell.", "Spin–orbit coupling changes the gap by at most a third, and on average narrows the direct gaps by under a third of the least one, so the bands are taken not to be inverted by it."], "on_the_method": {"known_error": "On compounds with a large volume per atom in our tests, it missed measured formation enthalpies by 0.06 eV per atom and volumes by 1.7% on average. Its competing phases and elements may have used any of our builds. Put on one zero, their energies agreed within 0.13 meV per atom in nine of ten, but about one magnetic run in fifty ended in another state."}}, "run_times": {"relaxation_and_ground_state": ["The learned potential PET-MAD, first guess at the structure, which DFT may not use (13 atoms): 19 s on 4 vCPUs (AMD EPYC).", "r²SCAN+rVV10 single point, 3 runs (13 atoms): from 7 s (48 k-points, light settings) to 16 s (30 k-points, spin-polarised) on 4 vCPUs (AMD EPYC), summing to 33 s.", "r²SCAN+rVV10 single point, 2 runs (13 atoms): 6 s (48 k-points, spin-polarised, light settings) and 8 s (120 k-points) on 16 vCPUs (AMD EPYC).", "r²SCAN+rVV10 relaxation (13 atoms, 60 k-points, 7 steps): 14 s on 16 vCPUs (AMD EPYC).", "r²SCAN+rVV10 single point with band energies, 3 runs (13 atoms, 72 k-points): from 7 s (bands at 20 k-points) to 14 s (bands at 117 k-points) on 16 vCPUs (AMD EPYC), summing to 30 s.", "r²SCAN+rVV10+SOC single point with band energies, 2 runs (13 atoms, 48 k-points): 13 s (with a search for the band edges over many further k-points) and 14 s (bands at 14 k-points) on 16 vCPUs (AMD EPYC).", "Together these used 26 vCPU-minutes."]}}